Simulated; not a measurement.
{"formula": "C13H10O3", "space_group": "P-1", "property": "Bader charges", "method": {"name": "r²SCAN+rVV10, with Bader's analysis of the density", "program": "our DFT code", "known_error": "In our tests on over 100 crystals, our DFT code's and VASP's mean charges of an element differed by 0.01 e in the median, and by about 0.3 e at most, in perchlorates, where our DFT code's match a calculation with all the electrons."}, "notes": ["Sites are numbered by element in the order of the structure's list, and are given only where an element's atoms differ by 0.05 e or more.", "A Bader charge is not an oxidation state: in a salt it's usually smaller, and in an alloy it also counts how the atoms share the space.", "Our own script averages the atoms' charges, and gives any maximum of the density on a bond between two like atoms of a non-metal or metalloid to those atoms.", "The remaining notes are on the crystal's structure and ground state.", "In a crystal of molecules, the gap in r²SCAN+rVV10 was typically 35 to 45% narrower than by G₀W₀ in our tests."], "values": {"mean_charges_e": {"C": 0.23, "H": 0.06, "O": -1.18}, "charges_of_unlike_sites_e": {"C1": 0.05, "C2": 0.01, "C3": -0.03, "C4": 1.49, "C5": 0.4, "C6": 0.02, "C7": 0.49, "C8": -0.01, "C9": 0.0, "C10": 0.5, "C11": -0.01, "C12": 0.07, "C13": 0.0, "H1": 0.06, "H2": 0.07, "H3": 0.08, "H4": 0.04, "H5": 0.06, "H6": 0.03, "H7": -0.01, "H8": 0.14, "H9": 0.07, "H10": 0.04, "O1": -1.15, "O2": -1.24, "O3": -1.16}, "mean_basin_volumes_Å3": {"C": 9.4, "H": 6.5, "O": 15.9}}, "structure": {"cell": {"a": 7.218, "b": 7.439, "c": 9.331, "alpha": 75.53, "beta": 78.72, "gamma": 80.23}, "sites": [["C", "2i", 0.018, 0.1898, 0.056], ["C", "2i", 0.0472, 0.6837, 0.0733], ["C", "2i", 0.0563, 0.4238, 0.3436], ["C", "2i", 0.0761, 0.9173, 0.8101], ["C", "2i", 0.1194, 0.3749, 0.8341], ["C", "2i", 0.1201, 0.5032, 0.6992], ["C", "2i", 0.214, 0.1832, 0.0322], ["C", "2i", 0.2227, 0.6098, 0.1192], ["C", "2i", 0.227, 0.4788, 0.2552], ["C", "2i", 0.2365, 0.9854, 0.2671], ["C", "2i", 0.3275, 0.8745, 0.3957], ["C", "2i", 0.3299, 0.08, 0.1364], ["C", "2i", 0.4125, 0.3955, 0.3084], ["H", "2i", 0.0625, 0.3203, 0.4483], ["H", "2i", 0.2512, 0.5472, 0.6321], ["H", "2i", 0.2729, 0.9306, 0.496], ["H", "2i", 0.2928, 0.7314, 0.4216], ["H", "2i", 0.3542, 0.6517, 0.0499], ["H", "2i", 0.4094, 0.2499, 0.3686], ["H", "2i", 0.4436, 0.4716, 0.3856], ["H", "2i", 0.4824, 0.0794, 0.121], ["H", "2i", 0.4814, 0.8739, 0.3687], ["H", "2i", 0.4688, 0.5995, 0.7841], ["O", "2i", 0.0452, 0.985, 0.2925], ["O", "2i", 0.2442, 0.9353, 0.7731], ["O", "2i", 0.2789, 0.2923, 0.8986]], "relaxed_in": "r²SCAN+rVV10", "starting_structure": "a measured one from the Crystallography Open Database"}, "ground_state": {"method": "r²SCAN+rVV10", "program": "our DFT code", "energy_above_hull_meV_per_atom": 202, "magnetic_order": "none"}, "run_times": {"this_property": ["Our DFT code, r²SCAN+rVV10 single point with Bader charges (52 atoms, 90 k-points): 36 s on 16 vCPUs (AMD EPYC)."]}}